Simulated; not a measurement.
{"formula": "EuNi2Cu3", "space_group": "P6/mmm", "property": "relaxed structure and formation energy", "method": {"name": "r²SCAN", "program": "dft", "known_error": "On alloys and other crystals with few anions or none in our tests, it missed measured formation enthalpies by 0.05 eV per atom and volumes by 1.5% on average. Its competing phases and elements may have used any of our builds. Put on one zero, their energies agreed within 0.13 meV per atom in nine of ten, but about one magnetic run in fifty ended in another state."}, "notes": ["A learned potential took the relaxation's first steps, and DFT finished it. No distortion of lower symmetry was looked for, except any that an order of spins or orbitals brings, so the crystal may be unstable against one.", "The hull is built from a list of measured and predicted phases of these elements, in the same method. Most of those were relaxed by a learned potential and then loosely by DFT, which in a few left the potential's cell as it was.", "In our tests the cohesive energies of 22 transition metals missed by 0.4 eV per atom on average, and a compound carries its elements' errors in proportion.", "The states at the Fermi level are averaged over about 0.1 eV.", "r²SCAN puts Eu's filled 4f levels too high, which narrows the gap of a compound of divalent Eu or closes it, and its volume can be 5% too small. It also binds trivalent Eu too weakly, by about 0.6 eV for each Eu atom beyond its usual error, in our test against measurement.", "r²SCAN can choose the wrong magnetic order in a metal."], "structure": {"cell": {"a": 4.996, "c": 3.985}, "sites": [["Eu", "1a", 0, 0, 0], ["Ni", "2c", "1/3", "2/3", 0], ["Cu", "3g", 0.5, 0, 0.5]], "relaxed_in": "r²SCAN", "before_relaxation": {"source": "a calculated one from the Open Quantum Materials Database", "space_group": "P6/mmm", "cell": {"a": 4.985, "c": 4.004}, "sites": [["Eu", "1a", 0, 0, 0], ["Ni", "2c", "1/3", "2/3", 0], ["Cu", "3g", 0.5, 0, 0.5]]}}, "values": {"formation_energy_eV_per_atom": -0.104, "energy_above_hull_meV_per_atom": 26, "cohesive_energy_eV_per_atom": 3.97, "band_gap_eV": 0.0, "states_at_fermi_level_per_eV_per_atom": 0.94, "unenhanced_sommerfeld_coefficient_mJ_per_K2_per_mol_of_atoms": 2.21, "density_g_per_cm3": 8.87, "volume_Å3_per_atom": 14.36, "magnetic_order": "ferromagnetic", "kind_of_order_is_decided_in_this_method": true, "net_moment_μB_per_formula_unit": 6.69, "dimensions_of_bonding": 3, "is_polar": false, "nearest_neighbours_Å": {"Ni–Cu": 2.46, "Eu–Ni": 2.88}, "neighbours": {"Eu": "6 Ni at 2.88 Å and 12 Cu at 3.20 Å", "Ni": "6 Cu at 2.46 Å, 3 Eu at 2.88 Å and 3 Ni at 2.88 Å", "Cu": "4 Ni at 2.46 Å, 4 Cu at 2.50 Å and 4 Eu at 3.20 Å [icosahedron]"}, "shortest_distances_of_other_pairs_Å": {"Eu–Eu": 3.99}, "lowest_mixture_of_other_formulas": [{"formula": "Eu2Ni3Cu7", "space_group": "P2/m", "share_of_atoms": 0.857, "formation_energy_eV_per_atom": -0.13, "structure_is_by_analogy": true}, {"formula": "EuNi5", "space_group": "P6/mmm", "share_of_atoms": 0.143, "formation_energy_eV_per_atom": -0.125, "structure_is_from": "the Materials Project"}], "energy_above_that_mixture_meV_per_atom": 26}, "notes_on_the_results": {"notes": ["The formation energy is relative to distorted bcc Eu (antiferromagnetic in r²SCAN), ferromagnetic fcc Ni and fcc Cu.", "Another structure of this formula, one built by analogy with a form of LaCu₃Al₂, in space group Cmmm, lies 22 meV per atom below the crystal. That structure has a formation energy of −0.126 eV per atom and 14.4 Å³ per atom, and is listed with 6 atoms in its primitive cell. On its own mesh of k-points, that structure's gap is zero in r²SCAN.", "The relaxed crystal is itself among the listed phases, one built by analogy with a form of LaNi₂Cu₃."]}, "run_times": {"relaxation_and_ground_state": ["The learned potential PET-OMat, first guess at the structure, which DFT may not use (6 atoms): 10 s on 4 vCPUs (AMD EPYC).", "r²SCAN single point, 10 runs (spin-polarised): from 16 s (6 atoms, 441 k-points, light settings) to 51 s (12 atoms, 216 k-points, light settings) on 4 vCPUs (Intel Xeon), summing to 4.6 min.", "r²SCAN single point, 2 runs (spin-polarised): 9 s (12 atoms, 700 k-points) and 46 s (24 atoms, 120 k-points, light settings) on 16 vCPUs.", "r²SCAN relaxation, 2 runs (spin-polarised): 7 s (6 atoms, 576 k-points, 7 steps) and 25 s (12 atoms, 700 k-points, 5 steps) on 16 vCPUs.", "r²SCAN single point with band energies (6 atoms, 1,400 k-points, bands at 213 k-points, spin-polarised): 16 s on 16 vCPUs (Intel Xeon).", "Together these used 46 vCPU-minutes."]}}